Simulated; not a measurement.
{"formula": "Sc10Sn3Te3", "space_group": "P-62m", "property": "Bader charges", "method": {"name": "r²SCAN, with Bader's analysis of the density", "program": "our DFT code", "known_error": "In our tests on over 100 crystals, our DFT code's and VASP's mean charges of an element differed by 0.01 e in the median, and by about 0.3 e at most, in perchlorates, where our DFT code's match a calculation with all the electrons."}, "notes": ["Sites are numbered by element in the order of the structure's list, and are given only where an element's atoms differ by 0.05 e or more.", "A Bader charge is not an oxidation state: in a salt it's usually smaller, and in an alloy it also counts how the atoms share the space.", "Our own script averages the atoms' charges, and gives any maximum of the density on a bond between two like atoms of a non-metal or metalloid to those atoms.", "Electrons between the atoms, as in an electride, count as an atom's unless the density has a maximum there.", "The values leave out spin–orbit coupling.", "The remaining notes are on the crystal's structure and ground state.", "r²SCAN can give a metal moments that are too large, or that the real one lacks, and can choose the wrong order."], "values": {"mean_charges_e": {"Sc": 1.25, "Sn": -2.29, "Te": -1.86}, "charges_of_unlike_sites_e": {"Sc1": 1.3, "Sc2": 1.21, "Sc3": 1.23}, "mean_basin_volumes_Å3": {"Sc": 14.5, "Sn": 38.3, "Te": 36.3}}, "structure": {"cell": {"a": 8.479, "c": 5.924}, "sites": [["Sc", "3f", 0.2451, 0, 0], ["Sc", "3g", 0.7534, 0, 0.5], ["Sc", "4h", "1/3", "2/3", 0.2499], ["Sn", "3f", 0.613, 0, 0], ["Te", "3g", 0.3855, 0, 0.5]], "relaxed_in": "r²SCAN", "starting_structure": "a calculated one from the Alexandria database"}, "ground_state": {"method": "r²SCAN", "program": "our DFT code", "energy_above_hull_meV_per_atom": 36, "magnetic_order": "ferromagnetic"}, "run_times": {"this_property": ["Our DFT code, r²SCAN single point with Bader charges (16 atoms, 324 k-points, spin-polarised): 47 s on 16 vCPUs (AMD EPYC)."]}}